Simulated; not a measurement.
{"formula": "C8H4N4S2", "space_group": "P2_1/c", "property": "electric field gradients and quadrupole couplings", "method": {"name": "r²SCAN+rVV10", "program": "dft", "known_error": "In our tests on 74 crystals, 83 quadrupole couplings of various elements lay typically 10% from the measured ones, and within 25% four times in five, though small ones can be far off."}, "notes": ["The gradients are for atoms at rest. Vzz is the tensor's principal value of largest size. A coupling is the size of eQVzz/h, for the isotope's tabulated quadrupole moment Q (Stone, IAEA, INDC(NDS)-0833, 2021). A site's number counts its element's sites in the structure's order.", "Our tests had no ²H, and no ¹⁴N in a molecule. Where water or a CH₃, NH₃ or NH₄ group turns, a measured coupling is an average, and can be far smaller."], "caution": "Some of these results are doubtful; see the notes after them.", "structure": {"cell": {"a": 3.836, "b": 7.757, "c": 14.121, "beta": 98.11}, "sites": [["C", "4e", 0.089, 0.1487, 0.184], ["C", "4e", 0.1021, 0.1074, 0.5943], ["C", "4e", 0.1194, 0.6878, 0.9806], ["C", "4e", 0.1375, 0.5715, 0.3888], ["H", "4e", 0.1796, 0.0811, 0.25], ["H", "4e", 0.2404, 0.0574, 0.8821], ["N", "4e", 0.2043, 0.1903, 0.6757], ["N", "4e", 0.2406, 0.6545, 0.4706], ["S", "4e", 0.2713, 0.6034, 0.0946]], "relaxed_in": "r²SCAN+rVV10", "starting_structure": "a measured one from the Crystallography Open Database"}, "values": {"sites": {"C1": {"Vzz_1e21_V_per_m2": 2.79, "asymmetry": 0.84}, "C2": {"Vzz_1e21_V_per_m2": -1.43, "asymmetry": 0.54}, "C3": {"Vzz_1e21_V_per_m2": -1.52, "asymmetry": 0.55}, "C4": {"Vzz_1e21_V_per_m2": 2.94, "asymmetry": 0.8}, "H1": {"Vzz_1e21_V_per_m2": 2.84, "asymmetry": 0.07, "isotope": "2H", "quadrupole_coupling_size_MHz": 0.196, "highest_NQR_line_MHz": 0.151}, "H2": {"Vzz_1e21_V_per_m2": 2.82, "asymmetry": 0.05, "isotope": "2H", "quadrupole_coupling_size_MHz": 0.195, "highest_NQR_line_MHz": 0.149}, "N1": {"Vzz_1e21_V_per_m2": -9.86, "asymmetry": 0.27, "Vzz_axis": "at 61° to its shortest bond (to C)", "isotope": "14N", "quadrupole_coupling_size_MHz": 4.87, "highest_NQR_line_MHz": 3.98}, "N2": {"Vzz_1e21_V_per_m2": -10.0, "asymmetry": 0.29, "Vzz_axis": "at 61° to its shortest bond (to C)", "isotope": "14N", "quadrupole_coupling_size_MHz": 4.96, "highest_NQR_line_MHz": 4.08}, "S": {"Vzz_1e21_V_per_m2": -21.1, "asymmetry": 0.87, "isotope": "33S", "quadrupole_coupling_size_MHz": 35.4, "highest_NQR_line_MHz": 19.8}}}, "ground_state": {"method": "r²SCAN+rVV10", "program": "dft", "energy_above_hull_meV_per_atom": 298, "magnetic_order": "none"}, "notes_on_the_results": {"notes": ["By Löwdin's projections, N1's p orbital along the axis of Vzz holds 1.62 electrons, and the two across it 1.13 each on average; N2's p orbital along the axis of Vzz holds 1.61 electrons, and the two across it 1.13 each on average. These counts move charge from anions to cations, so they compare only between sites with like neighbours, and to about 0.03 electron. In our tests such counts followed large changes of a gradient, but not always those of about 10%.", "Where the asymmetry is near 1, Vzz's sign and axis say little.", "The remaining notes are on the crystal's structure and ground state.", "In our tests on crystals of molecules, so narrow a gap in r²SCAN+rVV10 was typically 25 to 40% narrower than HSE06's, which may itself be too narrow."]}, "run_times": {"this_property": ["r²SCAN+rVV10 single point with electric field gradients (36 atoms, 96 k-points): 8 s on 16 vCPUs (AMD EPYC).", "r²SCAN+rVV10 single point (36 atoms, 96 k-points): 24 s on 16 vCPUs (Intel Xeon).", "Together these used 8.5 vCPU-minutes."]}}